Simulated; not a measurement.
{"formula": "La12Fe5C15", "space_group": "P-62m", "property": "magnetic ground state among collinear orders", "method": {"name": "r²SCAN", "program": "dft", "known_error": "On metals of V to Ni other than oxides and halides in our tests, it told rightly whether a magnet has a net moment or is an antiferromagnet in 82 of 96, made strong magnets' net moments 14% too large on average, and gave moments to 13 of 22 that have no magnetic order. Its competing phases and elements may have used any of our builds. Put on one zero, their energies agreed within 0.13 meV per atom in nine of ten, but about one magnetic run in fifty ended in another state."}, "notes": ["The moments are spins alone, and a site's is that within a sphere whose radius is about 0.4 of its atom's shortest bond.", "A label such as La1 counts that element's sites, in the structure's order.", "r²SCAN puts the magnetic metals Cr, Fe and Co too low in energy beside many of their compounds, so one that has been made can seem unstable, most of all where that element is among its competing phases.", "Plain r²SCAN's moments in the antiferromagnetic metals that we tested were about right where the measured ones are large, but 1 to 2 μB too high where those are about 2 μB or less. Plain r²SCAN also gives moments, small or large, to many metals that have no magnetic order."], "caution": "Some of these results are doubtful; see the notes after them.", "values": {"magnetic_order": "antiferromagnetic", "kind_of_order_is_decided_in_this_method": false, "net_moment_μB_per_formula_unit": 0.0, "site_moments_μB": {"La1": [0.06, -0.06, 0.0], "Fe1": [1.25, -1.25], "Fe2": [1.45, -1.45, 1.34, -1.34], "C1": [0.06, -0.06, 0.0], "C3": [0.04, -0.04], "C4": [0.04, -0.04]}, "list_of_orders": [{"order": "the ground state's order (spins opposed in 2/3 of the Fe2–Fe2 pairs at 2.85 Å and 1/6 of the Fe1–Fe2 pairs at 5.63 Å)", "energy_meV_per_magnetic_atom": -18.3}, {"order": "spins opposed in 2/3 of the Fe2–Fe2 pairs at 2.85 Å and half of the Fe1–Fe2 pairs at 5.63 Å", "energy_meV_per_magnetic_atom": -15.4}, {"order": "spins opposed in 2/3 of the Fe2–Fe2 pairs at 2.85 Å and 1/3 of the Fe1–Fe2 pairs at 5.63 Å", "energy_meV_per_magnetic_atom": -12.2}, {"order": "parallel spins", "energy_meV_per_magnetic_atom": 0}]}, "structure": {"cell": {"a": 10.88, "c": 5.481}, "sites": [["La", "3f", 0.2121, 0, 0], ["La", "3f", 0.5772, 0, 0], ["La", "6k", 0.1857, 0.4582, 0.5], ["Fe", "2c", "1/3", "2/3", 0], ["Fe", "3g", 0.8475, 0, 0.5], ["C", "3g", 0.1901, 0, 0.5], ["C", "3g", 0.5609, 0, 0.5], ["C", "3g", 0.6837, 0, 0.5], ["C", "6j", 0.193, 0.4848, 0]], "relaxed_in": "r²SCAN", "starting_structure": "a guess, made by putting other elements into a known structure and scaling its cell"}, "ground_state": {"method": "r²SCAN", "program": "dft", "energy_above_hull_meV_per_atom": 6}, "notes_on_the_results": {"notes": ["By their coarse meshes of k-points, the list's energies can be several meV off.", "The magnetic order is undecided, since the lowest states are too close to rank with confidence. One of them has a net moment of 1.7 μB per formula unit, and the values are for another. Spins are opposed in 2/3 of the Fe2–Fe2 pairs at 2.87 Å.", "This is the lowest state found from 20 collinear starts. The list's distances and energies, per Fe, are from rougher runs with fewer k-points, on the structure relaxed from parallel spins. With the two compared states relaxed and with the full k-points, this state lies 22 meV per Fe below parallel spins. The list leaves out further states, from −6.5 up.", "By our own fit to the orders' energies, the Fe2–Fe2 pairs at 2.85 Å favour opposed spins, yet this order has 1/3 of them parallel. So a non-collinear order, which this search leaves out, is likely to be lower.", "In its magnetic order, a distortion shifts atoms by up to 0.02 Å, which is averaged out in the structure that is given."]}}